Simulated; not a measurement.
{"formula": "Cu2CrCl6", "space_group": "P-1", "property": "band gap", "method": {"name": "HSE06, without phonons or spin–orbit coupling", "program": "dft", "known_error": "In our tests on 44 magnetic insulators of 3d metals, HSE06 missed the measured gap, mostly an edge of absorption, by 0.7 eV on average, and was usually too wide."}, "notes": ["HSE06 can hold up moments and open a false gap in a compound that is really a metal, as many with one d electron or a mixed valence are.", "Coordinates of k are in the reciprocal axes of the conventional cell.", "The remaining notes are on the crystal's structure and ground state.", "r²SCAN binds monovalent Cu in halides too weakly against divalent Cu and the metal, by 0.3 to 0.5 eV for each Cu atom in our tests against measurement. So it makes the real CuCl, CuBr and CuI unstable, and halides with less Cu too stable.", "r²SCAN+U+rVV10 can choose the wrong magnetic order, or give one to a crystal that really has none."], "caution": "The crystal's structure or ground state is in some doubt; see the notes after the results.", "values": {"band_gap_eV": 0.06, "gap_type": "direct", "valence_top_at": "zone-boundary point k = (0, 0.5, −0.5)", "conduction_bottom_at": "zone-boundary point k = (0, 0.5, −0.5)", "least_direct_gap_eV": 0.06, "sizes_of_the_largest_moments_within_atomic_spheres_μB": {"Cr": 2.77, "Cu": 0.35}}, "structure": {"cell": {"a": 6.012, "b": 6.015, "c": 6.637, "alpha": 116.57, "beta": 90.56, "gamma": 116.88}, "sites": [["Cu", "2i", 0.329, 0.6728, 0.0009], ["Cr", "1a", 0, 0, 0], ["Cl", "2i", 0.1014, 0.8571, 0.2463], ["Cl", "2i", 0.2288, 0.8207, 0.7566], ["Cl", "2i", 0.388, 0.4607, 0.2142]], "relaxed_in": "r²SCAN+U+rVV10 (U = 1 eV on Cr)", "starting_structure": "a calculated one, made by putting other elements into a structure from the Materials Project or the Crystallography Open Database and relaxing it with the learned potential PET-OMat"}, "ground_state": {"method": "r²SCAN+U+rVV10", "program": "dft", "energy_above_hull_meV_per_atom": 20, "band_gap_eV": 0.0, "magnetic_order": "ferrimagnetic", "kind_of_order_is_decided_in_this_method": false}, "notes_on_the_results": {"notes": ["Both edges belong to the majority spin.", "The remaining notes are on the crystal's structure and ground state.", "The crystal's relaxation moved far from the starting structure.", "The crystal's relaxation began in space group R-3 with 9 atoms in the primitive cell, and didn't keep that symmetry.", "The magnetic order is undecided, since the lowest states are too close to rank with confidence.", "The crystal comes out as a metal with its U, which suits insulators: a U favours moments, and an order of charges or orbitals that would open a gap can be missed."]}, "run_times": {"this_property": ["HSE06 single point with band energies, 3 runs (9 atoms, 100 k-points, spin-polarised): from 52 s to 88 s (both of those: bands at 19 k-points) on 16 vCPUs (Intel Xeon), summing to 3.5 min.", "PBEsol+U single point, 6 runs (9 atoms, 3×3×3 k-mesh, spin-polarised): 6 to 7 s each on 4 vCPUs (Intel Xeon), summing to 40 s.", "PBEsol+U search for the lowest filling of the orbitals (9 atoms, 3×3×3 k-mesh, spin-polarised, light settings): 6 s on 4 vCPUs (Intel Xeon).", "Together these used 59 vCPU-minutes."]}}